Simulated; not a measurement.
{"formula": "Sc2Pt2InAl3", "space_group": "Cm", "property": "orbital make-up of the electronic states", "method": {"name": "r²SCAN, with Löwdin's projections of the states", "program": "our DFT code", "known_error": "In our tests on 61 crystals, our DFT code and VASP agreed within 0.05 eV on a centre and 1 point on a share nine times in ten, but another choice of orbitals often changes a share by 10 to 60% of itself, and typically moves a centre by 0.1 eV, or by 0.3 for an early metal's d and 0.7 for a metal's p."}, "notes": ["Our DFT code projects the states on free atoms' orbitals, made orthogonal by Löwdin's method, and our own script averages over energy, so counts and shares are approximate.", "A shell's centre is the mean energy of the middle 80% of its filled states, over all its element's atoms, and its marks are the means around their 10% and 90% points. Its count includes its share of the bonds, so a formally empty shell has one too.", "Energies are from the Fermi level, and states are counted down to −12 eV, or −17 for Sc 3d, In 5s, In 5p and Al 3p. A shell may have gaps between its marks, so its centre is a mean and needn't be a level. Weight in a distant band can pull a mark far out, and the centre too.", "Densities of states are of both spins, and are converged to about 5%, except beside narrow peaks and in dips. Those at the Fermi level are averaged over about 0.1 eV, so beside a steep edge they take in its tail.", "The rest of the states lies in shells that aren't named, such as most elements' outer s, or in no orbital, as between the atoms. Most metals' empty p shells aren't projected on, so their neighbours' counts and shares take in part of that weight.", "The d shell of Sc is wide enough to take in part of the neighbours' states, so its weight in the filled states and at the Fermi level can be too high.", "These states are calculated without spin–orbit coupling, which would split In 5p and Pt 5d."], "structure": {"cell": {"a": 9.874, "b": 4.203, "c": 6.964, "beta": 90.46}, "sites": [["Sc", "2a", 0, 0, 0], ["Sc", "2a", 0.1471, 0, 0.527], ["Pt", "2a", 0.2757, 0, 0.0114], ["Pt", "2a", 0.8566, 0, 0.5354], ["In", "2a", 0.4506, 0, 0.3131], ["Al", "2a", 0.4288, 0, 0.7201], ["Al", "2a", 0.7079, 0, 0.8246], ["Al", "2a", 0.7261, 0, 0.2182]], "relaxed_in": "r²SCAN", "starting_structure": "a calculated one from the Open Quantum Materials Database"}, "values": {"filled_shells": {"Sc 3d": {"electrons_per_atom": 1.8, "centre_eV": -2.02, "lower_mark_eV": -5.6, "upper_mark_eV": -0.2}, "Pt 5d": {"electrons_per_atom": 9.0, "centre_eV": -4.12, "lower_mark_eV": -5.5, "upper_mark_eV": -2.5}, "In 5s": {"electrons_per_atom": 1.1, "centre_eV": -6.29, "lower_mark_eV": -9.0, "upper_mark_eV": -1.9}, "In 5p": {"electrons_per_atom": 2.4, "centre_eV": -3.23, "lower_mark_eV": -7.1, "upper_mark_eV": -0.6}, "Al 3p": {"electrons_per_atom": 2.3, "centre_eV": -3.35, "lower_mark_eV": -7.2, "upper_mark_eV": -0.6}}, "states_at_the_fermi_level_per_eV_per_atom": 0.37, "mean_states_per_eV_per_atom_in_ranges_from_the_fermi_level": {"−1.5 to 0 eV": 0.51, "−0.3 to 0 eV": 0.46, "0 to 0.3 eV": 0.31, "0 to 1.5 eV": 0.49}, "shares_at_the_fermi_level_percent": {"Sc 3d": 46, "Al 3p": 24, "Pt 5d": 9, "In 5p": 8, "In 5s": 1, "the rest": 11}, "states_at_the_fermi_level_per_eV_per_atom_of_its_element": {"Sc 3d": 0.68, "Pt 5d": 0.14, "In 5s": 0.019, "In 5p": 0.25, "Al 3p": 0.24}}, "ground_state": {"method": "r²SCAN", "program": "our DFT code", "energy_above_hull_meV_per_atom": 33, "magnetic_order": "none"}, "notes_on_the_results": {"notes": ["Within 1.5 eV of the Fermi level the density of states, per eV and atom and averaged over about 0.1 eV, is highest (1.07) at +1.20 eV. Within 1.5 eV of the Fermi level it is lowest (0.25) at +0.55 eV."]}, "run_times": {"this_property": ["Our DFT code, r²SCAN single point with density of states (8 atoms, 405 k-points, 2,890-point k-mesh for the density of states): 46 s on 16 vCPUs (AMD EPYC)."]}}